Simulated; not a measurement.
{"formula": "CuIn5S8", "space_group": "C2", "property": "orbital make-up of the electronic states", "method": {"name": "r²SCAN, with Löwdin's projections of the states", "program": "our DFT code", "known_error": "In our tests on 61 crystals, our DFT code and VASP agreed within 0.05 eV on a centre and 1 point on a share nine times in ten, but another choice of orbitals often changes a share by 10 to 60% of itself, and typically moves a centre by 0.1 eV, or by 0.3 for an early metal's d and 0.7 for a metal's p."}, "notes": ["Our DFT code projects the states on free atoms' orbitals, made orthogonal by Löwdin's method, and our own script averages over energy, so counts and shares are approximate.", "A shell's centre is the mean energy of the middle 80% of its filled states, over all its element's atoms, and its marks are the means around their 10% and 90% points. Its count includes its share of the bonds, so a formally empty shell has one too.", "Energies are from the valence-band top, and states are counted down to −12 eV, or −17 for In 5s, In 5p and S 3p. A shell may have gaps between its marks, so its centre is a mean and needn't be a level. Weight in a distant band can pull a mark far out, and the centre too.", "The shares of the highest filled and the lowest empty state are means over any states that are degenerate with them. Those within 0.3 eV can differ, since a flatter band nearby can outweigh that state.", "The rest of the states lies in shells that aren't named, such as most elements' outer s, or in no orbital, as between the atoms. Most metals' empty p shells aren't projected on, so their neighbours' counts and shares take in part of that weight.", "These states are calculated without spin–orbit coupling, which would split In 5p.", "The remaining notes are on the crystal's structure and ground state.", "r²SCAN puts Cu's and Ag's filled d levels too high, so such a compound's gap is typically 0.6 to 1.1 eV too narrow, and can close."], "values": {"filled_shells": {"Cu 3d": {"electrons_per_atom": 9.7, "centre_eV": -1.16, "lower_mark_eV": -3.1, "upper_mark_eV": -0.2}, "In 5s": {"electrons_per_atom": 1.0, "centre_eV": -6.99, "lower_mark_eV": -13.5, "upper_mark_eV": -4.2}, "In 5p": {"electrons_per_atom": 1.5, "centre_eV": null, "lower_mark_eV": null, "upper_mark_eV": -2.5}, "S 3p": {"electrons_per_atom": 4.7, "centre_eV": -3.27, "lower_mark_eV": -5.9, "upper_mark_eV": -1.5}}, "shares_within_0.3_eV_of_the_valence_band_top_percent": {"Cu 3d": 55, "S 3p": 38, "In 5p": 2, "In 5s": 1, "the rest": 3}, "shares_within_0.3_eV_of_the_conduction_band_bottom_percent": {"In 5s": 44, "S 3p": 30, "In 5p": 3, "Cu 3d": 2, "the rest": 21}, "shares_of_the_highest_filled_state_percent": {"Cu 3d": 51, "S 3p": 44, "In 5p": 1, "the rest": 4}, "shares_of_the_lowest_empty_state_percent": {"In 5s": 48, "S 3p": 26, "In 5p": 1, "Cu 3d": 1, "the rest": 24}}, "structure": {"cell": {"a": 7.888, "b": 11.214, "c": 7.883, "beta": 90.17}, "sites": [["Cu", "2a", 0, 0, 0], ["In", "2a", 0, 0.5105, 0], ["In", "2b", 0, 0.501, 0.5], ["In", "2b", 0, 0.9907, 0.5], ["In", "4c", 0.2386, 0.7513, 0.2351], ["S", "4c", 0.0124, 0.3679, 0.2484], ["S", "4c", 0.0146, 0.8768, 0.765], ["S", "4c", 0.2346, 0.1233, 0.0143], ["S", "4c", 0.2483, 0.1335, 0.4899]], "relaxed_in": "r²SCAN", "starting_structure": "a guess, made by putting other elements into another crystal's structure, and relaxing or resizing it with learned potentials"}, "ground_state": {"method": "r²SCAN", "program": "our DFT code", "energy_above_hull_meV_per_atom": 37, "magnetic_order": "none"}, "notes_on_the_results": {"notes": ["Part of In 5p lies far down, among the s bands, which pull its lower mark down to −13.4 eV, and can pull its centre too, which comes out at −6.33 eV, so neither is given as a value.", "The remaining notes are on the crystal's structure and ground state.", "The crystal lies 37 meV per atom above another structure of this formula, one from the Materials Project in space group F-43m."]}, "run_times": {"this_property": ["Our DFT code, r²SCAN single point with density of states (14 atoms, 100 k-points, 567-point k-mesh for the density of states): 61 s on 16 vCPUs (AMD EPYC)."]}}